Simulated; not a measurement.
{"formula": "RbGdTe4", "space_group": "P4/nbm", "property": "refractive index and optical absorption", "method": {"name": "r²SCAN+rVV10 by independent particles, moved to HSE06's gap, without excitons, local fields, phonons or spin–orbit coupling", "program": "dft", "known_error": "We have no test on magnets, and in our tests on 54 other crystals with direct gaps over 1.2 eV, it missed the refractive index measured below the gap by 3% on average."}, "notes": ["Spin–orbit coupling, which is left out, narrows the band gap by an estimated 0.05 eV, and may move the onsets by as much.", "The remaining notes are on the crystal's structure and ground state.", "r²SCAN+rVV10 can choose the wrong magnetic order, or give one to a crystal that really has none."], "caution": "Some of these results are doubtful; see the notes after them.", "values": {"refractive_index_at_long_wavelengths": 3.04, "electronic_permittivity": 9.23, "refractive_index_at_589_nm": 3.92, "refractive_index_at_589_nm_by_polarisation": {"across c": 4.46, "along c": 2.53}, "birefringence_at_long_wavelengths": 0.901, "birefringence_at_589_nm": 1.935, "abbe_number": null, "onset_of_direct_absorption_at_1_per_μm_eV": 1.73, "onset_above_band_gap_eV": 0.97, "onset_of_direct_absorption_at_10_per_μm_eV": 1.89, "direct_absorption_at_589_nm_per_μm": 16, "efficiency_of_an_ideal_solar_cell_0.5_μm_thick_by_direct_absorption_percent": 11.4}, "structure": {"origin_choice": 2, "cell": {"a": 6.871, "c": 8.988}, "sites": [["Rb", "2a", 0.25, 0.25, 0], ["Gd", "2b", 0.25, 0.25, 0.5], ["Te", "8m", 0.1061, 0.8939, 0.2949]], "relaxed_in": "r²SCAN+rVV10", "starting_structure": "a measured one from the Crystallography Open Database"}, "ground_state": {"method": "r²SCAN+rVV10", "program": "dft", "energy_above_hull_meV_per_atom": 0, "magnetic_order": "antiferromagnetic"}, "notes_on_the_results": {"notes": ["Every transition is moved up by 0.28 eV, which makes the least direct gap 0.92 eV, as in HSE06. The band gap in HSE06 is 0.76 eV, and without phonons nothing is absorbed between the two.", "The transition across r²SCAN+rVV10's least direct gap is forbidden or nearly so: its Kane energy 2|p|²/m is under 0.01 eV. The first transition at that point whose mean Kane energy is 1 eV or more lies 1.39 eV higher.", "Direct absorption that is under 1 per μm, but can still matter in a thick piece, begins at the least direct gap of 0.92 eV.", "Some polarisation reaches 1 per μm at 1.62 eV, and at 1.86 eV all of them do, a spread of 0.23 eV. By axis, it is first reached at 1.69 eV across c and 1.86 eV along c.", "Up to 8 eV, the mean ε₂, smoothed, has peaks of 12 at 3.1 eV and 11 at 3.8 eV.", "Light of 589 nm lies above the direct gap, so the index there is the real part of a complex one, which we haven't tested and which can change fast with the wavelength. The mean index doesn't rise from 656 nm to 486, where it is 4.04 and 3.67, so it has no Abbe number.", "Sunlight (AM1.5G) offers 57.0 mA/cm² above the band gap of 0.76 eV, of which a film 500 nm thick on a mirror, with no reflection at its front, absorbs 26.9 by direct transitions. With only the radiative loss of a perfect absorber with that gap, a film's efficiency would be 11.4%.", "In a magnet one shift for all transitions is crude, and those within an ion's own shell, which colour many such crystals, are missing. Local fields, which are strong in a molecule or a molecular ion, would lower the index most along its bonds, and can halve the birefringence. If p, d or f levels of Te form a band edge, spin–orbit coupling mixes them, which can brighten a weak or forbidden transition, though not one that parity forbids, and can shrink the spread between polarisations. r²SCAN+rVV10 misplaces the f levels of Gd, so the transitions from or to them are unreliable.", "The order of its spins splits polarisations that the given structure makes alike, so the spread of the onsets is unsure, and the birefringence may owe something to that order.", "The onsets share the error of HSE06's gap. In our tests on 27 semiconductors to which it gave under 1 eV, HSE06 missed the measured gap by 0.2 eV on average.", "The remaining notes are on the crystal's structure and ground state.", "In r²SCAN+rVV10, a gap as narrow as this crystal's is often half the real one, or less."]}, "run_times": {"this_property": ["HSE06 single point with band energies (24 atoms, 16 k-points, bands at 5 k-points, spin-polarised): 2.1 min on 32 vCPUs (AMD EPYC).", "PBEsol+U single point, 2 runs (24 atoms, 9 k-points, spin-polarised): 23 to 24 s each on 4 vCPUs (AMD EPYC).", "PBEsol+U search for the lowest filling of the orbitals (24 atoms, 9 k-points, spin-polarised, light settings): 1.8 min on 4 vCPUs (AMD EPYC).", "HSE06 single point with band energies (24 atoms, 16 k-points, bands at 5 k-points, spin-polarised): 21 min on 32 vCPUs (AMD EPYC).", "r²SCAN+rVV10 single point with independent-particle optics, 2 runs (24 atoms, 4×4×4 k-mesh, spin-polarised): 2.0 min (1 k-point for the optics, 88 empty bands) and 95 min (192 empty bands) on 16 vCPUs (AMD EPYC).", "Together these used 39 vCPU-hours."]}}